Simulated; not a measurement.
{"material": "ZnO with uncompensated vacancies on 6.25% of the O sites, stress-free", "series": ["ZnO with n uncompensated anion vacancies, in a cell of 48 formula units, stress-free: the number n changes"], "method": "Plane-wave PAW DFT in our DFT code, with static nuclei, in a neutral periodic cell of 48 formula units, Zn48O45. Structures were searched with the learned potential PET-MAD, which also proposed the steps, and relaxed on r²SCAN+rVV10's forces at the k-point (¼, ¼, ¼). Values in r²SCAN, PBEsol and LDA are each relaxed again in that functional, on its own lattice, and HSE06's are single points on the r²SCAN+rVV10 structures. Energies, gaps and charges are taken on four k-points that include Γ, after a search for lower electronic states, which also tries spin in the main method, and in the others if the gap is narrow. A gap is between the last filled and the first empty level there, a defect's included. The smooth cutoff is centred at 570 eV, or 510 eV in HSE06. The cell's size and c/a are free, and it keeps its hexagonal or cubic shape. Coordinations are Hoppe's effective ones, with their weighted bond lengths. Uncompensated vacancies were put in one at a time, and r²SCAN+rVV10 tried each on every distinct site of each stress-free phase. The layered structure is the wurtzite's own cell, relaxed with each column's mean buckling held at zero, so it needn't be a minimum. Two cells' levels are lined up by the mean electrostatic potential at their O atoms. There is no vibrational, surface or interface energy.", "known_errors": ["The checks against measurements give mean differences, for r²SCAN+rVV10 unless another method is named. Our marks were set beforehand. A value's is in brackets, and changes between compositions or stresses have to be within 50% of their size, with 80% going the right way.", "The lattice constant a, against AlScN and GaScN films: 0.8% off on 13 values (mark 1%); the changes are 31% off; 9 of 9 go the right way. This met our marks.", "The ratio c/a, against AlScN, AlBN, GaScN and ZnMgO films: 0.9% off on 20 values (mark 1.5%); the changes are 33% off; 12 of 12 go the right way. This met our marks.", "The HSE06 gap, against AlScN, AlBN, AlYN and ZnMgO films: 12% off on 13 values (mark 10%); the changes are 39% off; 7 of 8 go the right way. This missed our marks.", "The dopant's share past which rock salt is lower than wurtzite, against where it first appears in films: 33% off on 4 values (mark 25%). This missed our marks. It's 49% against 35 to 40% in AlScN, 37% against 58% in ZnMgO, and 19% against 30% in AlCrN.", "Other dopants weren't checked, nor the effects of vacancies or strain.", "VASP's r²SCAN+rVV10 differs by 1% on 7 energies (of 339 meV per formula unit on average).", "In undoped crystals, on 33 energies (of 350 meV per formula unit on average), the differences from the RPA are 3% for r²SCAN+rVV10, 5% for r²SCAN, 9% for PBEsol, 6% for LDA and 4% for HSE06.", "A doped cell's stress-free phases are searched twice, the second time harder. So a lower form may remain.", "Another quasi-random arrangement of the dopants changed 36 energies between phases by 5% on average, and 27 meV per formula unit at most."], "doubts": ["Some of these results are doubtful; see the notes after them."], "energy_over_the_wurtzite_phase_meV_per_formula_unit": {"layered hexagonal (held flat)": {"r²SCAN+rVV10": 123.0, "r²SCAN": 130.9, "PBEsol": 131.6, "LDA": 137.2, "HSE06": 137.5, "methods_agree_on_the_sign": "yes"}, "rock salt": {"r²SCAN+rVV10": 191.7, "r²SCAN": 238.4, "PBEsol": 247.9, "LDA": 246.2, "HSE06": 280.5, "methods_agree_on_the_sign": "yes"}, "zinc blende": {"r²SCAN+rVV10": 16.9, "r²SCAN": 17.0, "PBEsol": 13.1, "LDA": 12.6, "HSE06": 20.9, "methods_agree_on_the_sign": "yes"}}, "lowest_of_these": {"r²SCAN+rVV10": "wurtzite", "r²SCAN": "wurtzite", "PBEsol": "wurtzite", "LDA": "wurtzite", "HSE06": "wurtzite"}, "changes": {"from": "ZnO, stress-free", "the layered hexagonal (held flat) phase's energy over the wurtzite phase's, in meV per formula unit": {"r²SCAN+rVV10": 15.4, "r²SCAN": 12.1, "PBEsol": 9.9, "LDA": 12.8, "HSE06": 6.3, "methods_agree_on_the_sign": "yes"}, "the rock salt phase's energy over the wurtzite phase's, in meV per formula unit": {"r²SCAN+rVV10": 40.0, "r²SCAN": 32.5, "PBEsol": 23.7, "LDA": 29.5, "HSE06": 17.1, "methods_agree_on_the_sign": "yes"}, "the zinc blende phase's energy over the wurtzite phase's, in meV per formula unit": {"r²SCAN+rVV10": -0.5, "r²SCAN": -1.0, "PBEsol": -0.9, "LDA": -0.6, "HSE06": -2.0, "methods_agree_on_the_sign": "too close to tell"}, "the wurtzite phase's gap, in eV": {"r²SCAN+rVV10": 0.98, "r²SCAN": 0.92, "PBEsol": 1.07, "LDA": 1.1, "HSE06": 0.51, "methods_agree_on_the_sign": "yes"}, "the wurtzite phase's last filled and first empty levels, in eV": {"HSE06": [0.49, 1.0]}}, "phases": {"wurtzite": {"search": "The last vacancy had 15 distinct sites, and r²SCAN+rVV10 refined 6.", "r²SCAN+rVV10": {"a_A": 3.194, "c_A": 5.135, "c_over_a": 1.608, "mean_u": 0.3828, "least_and_most_buckling_of_a_column_A": [0.59, 0.76], "volume_per_cation_site_A3": 22.68, "by_element": {"Zn": {"coordination": 3.7, "bond_A": 1.968, "bader_charge_e": 1.21}, "O": {"coordination": 4.0, "bond_A": 1.967, "bader_charge_e": -1.29}}}, "r²SCAN": {"a_A": 3.205, "c_A": 5.153}, "PBEsol": {"a_A": 3.197, "c_A": 5.153}, "LDA": {"a_A": 3.155, "c_A": 5.09}, "gap_eV": {"r²SCAN+rVV10": 2.19, "r²SCAN": 2.18, "PBEsol": 1.79, "LDA": 1.91, "HSE06": 3.08}, "lowest_sites_found": [{"what": "anion vacancy", "bonded_sites": ["Zn", "Zn", "Zn", "Zn"], "nearest_vacancy_A": 5.1}, {"what": "anion vacancy", "bonded_sites": ["Zn", "Zn", "Zn", "Zn"], "nearest_vacancy_A": 5.5}, {"what": "anion vacancy", "bonded_sites": ["Zn", "Zn", "Zn", "Zn"], "nearest_vacancy_A": 5.1}]}, "layered hexagonal (held flat)": {"r²SCAN+rVV10": {"a_A": 3.368, "c_A": 4.479, "c_over_a": 1.33, "mean_u": 0.5, "least_and_most_buckling_of_a_column_A": [0.0, 0.0], "volume_per_cation_site_A3": 22.01, "by_element": {"Zn": {"coordination": 4.1, "bond_A": 2.021, "bader_charge_e": 1.23}, "O": {"coordination": 4.3, "bond_A": 2.017, "bader_charge_e": -1.31}}}, "r²SCAN": {"a_A": 3.375, "c_A": 4.509}, "PBEsol": {"a_A": 3.367, "c_A": 4.517}, "LDA": {"a_A": 3.327, "c_A": 4.452}, "gap_eV": {"r²SCAN+rVV10": 1.77, "r²SCAN": 1.75, "PBEsol": 1.42, "LDA": 1.52, "HSE06": 2.6}, "last_filled_and_first_empty_levels'_shifts_from_the_wurtzite_phase_eV": {"HSE06": [0.59, 0.1]}}, "rock salt": {"search": "The last vacancy had 34 distinct sites, and r²SCAN+rVV10 refined 6.", "r²SCAN+rVV10": {"a_A": 4.245, "volume_per_cation_site_A3": 19.12, "by_element": {"Zn": {"coordination": 5.6, "bond_A": 2.131, "bader_charge_e": 1.25}, "O": {"coordination": 6.0, "bond_A": 2.126, "bader_charge_e": -1.33}}}, "r²SCAN": {"a_A": 4.259}, "PBEsol": {"a_A": 4.256}, "LDA": {"a_A": 4.203}, "gap_eV": {"r²SCAN+rVV10": 0.44, "r²SCAN": 0.4, "PBEsol": 0.0, "LDA": 0.3, "HSE06": 0.96}, "last_filled_and_first_empty_levels'_shifts_from_the_wurtzite_phase_eV": {"HSE06": [1.61, -0.51]}, "lowest_sites_found": [{"what": "anion vacancy", "bonded_sites": ["Zn", "Zn", "Zn", "Zn", "Zn", "Zn"], "nearest_vacancy_A": 3.0}, {"what": "anion vacancy", "bonded_sites": ["Zn", "Zn", "Zn", "Zn", "Zn", "Zn"], "nearest_vacancy_A": 3.0}, {"what": "anion vacancy", "bonded_sites": ["Zn", "Zn", "Zn", "Zn", "Zn", "Zn"], "nearest_vacancy_A": 3.0}]}, "zinc blende": {"search": "The last vacancy had 17 distinct sites, and r²SCAN+rVV10 refined 6.", "r²SCAN+rVV10": {"a_A": 4.494, "volume_per_cation_site_A3": 22.7, "by_element": {"Zn": {"coordination": 3.7, "bond_A": 1.966, "bader_charge_e": 1.2}, "O": {"coordination": 4.0, "bond_A": 1.965, "bader_charge_e": -1.28}}}, "r²SCAN": {"a_A": 4.51}, "PBEsol": {"a_A": 4.503}, "LDA": {"a_A": 4.444}, "gap_eV": {"r²SCAN+rVV10": 1.78, "r²SCAN": 1.76, "PBEsol": 1.41, "LDA": 1.56, "HSE06": 2.52}, "last_filled_and_first_empty_levels'_shifts_from_the_wurtzite_phase_eV": {"HSE06": [0.21, -0.35]}, "lowest_sites_found": [{"what": "anion vacancy", "bonded_sites": ["Zn", "Zn", "Zn", "Zn"], "nearest_vacancy_A": 3.2}, {"what": "anion vacancy", "bonded_sites": ["Zn", "Zn", "Zn", "Zn"], "nearest_vacancy_A": 3.2}, {"what": "anion vacancy", "bonded_sites": ["Zn", "Zn", "Zn", "Zn"], "nearest_vacancy_A": 4.5}]}}, "r²SCAN+rVV10_structure_of_the_wurtzite_phase": {"cell_A": [[9.582, 0.0, 0.0], [0.0, 11.064, 0.0], [0.0, 0.0, 10.27]], "fractional_positions": {"Zn": "0.0006 0.0012 0.0295; 0.1634 0.2487 0.0044; 0.0011 0.1423 0.2471; 0.1642 0.4124 0.2763; 0.0023 0.0031 0.5292; 0.1630 0.2690 0.4911; 0.0021 0.1427 0.7441; 0.1641 0.4115 0.7516; 0.0013 0.4991 0.0042; 0.1652 0.7535 0.9974; 0.0008 0.6671 0.2500; 0.1443 0.9298 0.2456; 0.0211 0.4879 0.4912; 0.1653 0.7534 0.4990; 0.0004 0.6650 0.7468; 0.1439 0.9295 0.7459; 0.3307 0.9999 0.9981; 0.4994 0.2516 0.9981; 0.3325 0.1673 0.2501; 0.5001 0.4196 0.2504; 0.3288 0.0030 0.4985; 0.5000 0.2515 0.4999; 0.3299 0.1678 0.7476; 0.4980 0.4209 0.7474; 0.3299 0.4994 0.0048; 0.4990 0.7490 0.9982; 0.3281 0.6693 0.2496; 0.4989 0.9169 0.2488; 0.3114 0.4892 0.4918; 0.4969 0.7466 0.4985; 0.3286 0.6673 0.7469; 0.4991 0.9172 0.7475; 0.6692 0.9981 0.9989; 0.8370 0.2468 0.9976; 0.6672 0.1653 0.2486; 0.8362 0.4110 0.2500; 0.6690 0.9966 0.4983; 0.8367 0.2466 0.4991; 0.6669 0.1654 0.7493; 0.8374 0.4126 0.7468; 0.6689 0.5002 0.9983; 0.8360 0.7540 0.9979; 0.6708 0.6702 0.2481; 0.8562 0.9290 0.2466; 0.6688 0.5003 0.4990; 0.8379 0.7511 0.4984; 0.6709 0.6705 0.7481; 0.8565 0.9294 0.7454", "O": "0.1595 0.2489 0.1963; 0.0052 0.1623 0.4389; 0.1593 0.2460 0.6835; 0.0022 0.1586 0.9372; 0.1659 0.4142 0.9405; 0.0050 0.4979 0.1952; 0.1635 0.7593 0.1899; 0.0026 0.6598 0.4413; 0.1587 0.9210 0.4380; 0.0023 0.4990 0.6829; 0.1636 0.7590 0.6909; 0.0002 0.6647 0.9389; 0.1585 0.9216 0.9385; 0.3269 0.9990 0.1910; 0.5002 0.2510 0.1902; 0.3285 0.1723 0.4416; 0.4951 0.4202 0.4420; 0.3264 0.9985 0.6909; 0.4998 0.2509 0.6913; 0.3314 0.1680 0.9396; 0.4985 0.4198 0.9397; 0.3253 0.4978 0.1964; 0.4987 0.7485 0.1898; 0.3283 0.6614 0.4411; 0.4971 0.9168 0.4409; 0.3274 0.4992 0.6840; 0.4991 0.7488 0.6897; 0.3306 0.6658 0.9393; 0.4995 0.9173 0.9397; 0.6730 0.9962 0.1916; 0.8404 0.2426 0.1903; 0.6663 0.1659 0.4402; 0.8390 0.4155 0.4418; 0.6731 0.9968 0.6907; 0.8399 0.2429 0.6912; 0.6663 0.1663 0.9406; 0.8357 0.4147 0.9391; 0.6706 0.5001 0.1907; 0.8376 0.7583 0.1906; 0.6689 0.6686 0.4395; 0.8439 0.9210 0.4392; 0.6701 0.5007 0.6907; 0.8374 0.7587 0.6904; 0.6692 0.6685 0.9400; 0.8425 0.9222 0.9383"}}, "notes_on_the_results": {"doubts": ["In the rock salt phase our DFT code warned of no_initial_moments."]}, "run_times": ["one phase's search with PET-MAD, and its r²SCAN+rVV10 relaxations in our DFT code, 3 runs (96 atoms): 55 to 68 s each on 4 vCPUs (AMD EPYC).", "r²SCAN+rVV10 single points in our DFT code with a vacancy on each distinct site, and relaxations with steps from PET-MAD, 9 runs (93 to 95 atoms): 81 to 3,083 s each on 8 vCPUs (AMD EPYC, Intel Xeon).", "one route's r²SCAN+rVV10 relaxations and elastic bands in our DFT code, with starts and steps from PET-MAD (93 atoms): 1,610 s on 8 vCPUs (Intel Xeon).", "r²SCAN+rVV10 single points in our DFT code, with a search for lower electronic states and Bader charges (93 atoms): 549 s on 8 vCPUs (Intel Xeon).", "the phases, bands and saddle relaxed again in r²SCAN, in our DFT code, with steps from PET-MAD (93 atoms): 1,000 s on 8 vCPUs (Intel Xeon).", "r²SCAN single points in our DFT code, with a search for lower electronic states (93 atoms): 576 s on 8 vCPUs (Intel Xeon).", "the phases, bands and saddle relaxed again in PBEsol, in our DFT code, with steps from PET-MAD (93 atoms): 421 s on 8 vCPUs (Intel Xeon).", "PBEsol single points in our DFT code, with a search for lower electronic states (93 atoms): 362 s on 8 vCPUs (Intel Xeon).", "the phases, bands and saddle relaxed again in LDA, in our DFT code, with steps from PET-MAD (93 atoms): 487 s on 8 vCPUs (Intel Xeon).", "LDA single points in our DFT code, with a search for lower electronic states (93 atoms): 152 s on 8 vCPUs (Intel Xeon).", "HSE06 single points in our DFT code, with a search for lower electronic states (93 atoms): 2,141 s on 16 vCPUs (AMD EPYC)."]}